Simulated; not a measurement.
{"material": "perovskite SrHfO₃ with 2 La for Sr and 1 Sr vacancy in 8 formula units, in the lowest arrangement found, stress-free", "wanted": "its permittivity, soft modes and gap, as a capacitor's dielectric", "series": ["perovskite SrMO₃ with 2 La for Sr and 1 Sr vacancy in 8 formula units, in the lowest arrangement found, stress-free: M changes", "perovskite SrHfO₃ with 2 M for Sr and 1 Sr vacancy in 8 formula units, in the lowest arrangement found, stress-free: M changes", "perovskite AHfO₃ with 2 La for A and 1 A vacancy in 8 formula units, in the lowest arrangement found, stress-free: A changes"], "method": "Plane-wave PAW DFT in VASP 6.6.1 (a patched build, r10), at 0 K and without spin, in a neutral periodic cell, Sr₅La₂Hf₈O₂₄. It has a cutoff of 600 eV, mostly the GW potentials, a correction for Pulay stress, and 8 k-points, moved a quarter of a step off Γ. The learned potential PET-MAD relaxed all 6 distinct arrangements of the added and missing atoms. It then searched for distortions from 190 shaken starts, and PBEsol relaxed its lowest 6 minima and went on from the lowest. The arrangements had two searches, of which the second and longer favoured symmetric ones, and replaced the first only if PBEsol put it 3 meV per formula unit lower. As the cell repeats, its added La atoms form endless rows of sites under 4 Å apart. Each functional relaxed the atoms and the lattice itself, and went on downhill wherever a vibration at Γ was unstable, alone or with a strain, whose stiffness was taken from the learned potential. So only distortions with this cell's period were tried. Force constants are by central differences: along all 114 directions in PBEsol, and along the soft and polar ones (18 in r²SCAN+rVV10 and 17 in the LDA) in the others, with PBEsol's between the rest. Optical permittivities and Born charges are by perturbation theory, which VASP doesn't have for meta-GGAs. So each permittivity that is labelled r²SCAN+rVV10 has that functional's structure and forces, but PBEsol's optical part and Born charges on that structure. For fields of 1 MV/cm, the atoms are relaxed at fixed strain under the field's forces on their zero-field Born charges, with the symmetry that the field leaves. Gaps are on a finer mesh through Γ. A hybrid's is for the r²SCAN+rVV10 structure, as PBEsol's gap there plus the hybrid's change from it on a coarse mesh. The dielectric-dependent hybrid is PBE0 with its share of exact exchange set to 1 over PBEsol's mean optical permittivity there.", "definitions": "Permittivities are relative and at fixed strain, for one domain with classical ions at 0 K, and have no part from moving walls, hopping defects or carriers. a, b and c are the conventional axes of the ideal perovskite structure, as this cell deforms them. Where it shears them, values along a, b and c are along the three perpendicular directions that lie nearest to them. A mean is a third of the trace. A numerical range is for every force constant being 0.1 eV/Å² stiffer or softer, and a permittivity is given as over a value where a direction that carries a dipole is too flat to resolve. The permittivity between two fields is the change in electric displacement over the change in field, each applied to the relaxed cell. An axis's soft mode is the lowest transverse vibration that gives at least a tenth of the ions' permittivity along it, or else the one that gives most. Where several give about a tenth, a slight change in the forces can change which that is. A negative frequency is an imaginary one. A polar distortion is one that allows a polarisation which the ions on their ideal sites wouldn't, and may be only a dopant's off-centring. Shifts are from the nearest ideal sites, less the anions' mean shift. Their polarisation has no part from the electrons, and includes that of the atoms that move around a dopant or vacancy, which isn't ferroelectricity. Space groups hold within 0.012 Å, and coordinations are Hoppe's effective ones. A cell's framework is the bonds of the cations on Hf's sites, up to 1.3 times each one's mean length. The cell counts as its phase while it keeps most of the ideal framework's bonds, gains few others, and keeps roughly its shape, so it may be tilted, distorted, or rebuilt around a dopant.", "known_errors": ["Against measurements, where the first method is judged by marks that were set beforehand. In these checks alone, a cell with any polar distortion counts as having a 1/ε of 0, since none of the measured crystals is ferroelectric.", "1/ε of zirconates, hafnates, scandates and like perovskites at room temperature, in r²SCAN+rVV10, PBEsol and the LDA: 22 values are off by a mean 10%, 13% and 11%, or with signs −2.5%, −8% and −2.3% (mark 20%). That passes.", "1/ε between undoped oxides or their axes, in r²SCAN+rVV10, PBEsol and the LDA: 20 changes are off by 23%, 24% and 26% of their mean size (mark 50%); the sign is right in 20, 20 and 20 of 20 (mark 80%). That passes. Scored again afterwards, with each polar cell's own permittivity: 20 changes are off by 24%, 26% and 26% of their mean size; the sign is right in 20, 19 and 20 of 20.", "1/ε with doping or alloying, in rutile, perovskites and MgO, where Al in rutile has only a sign, in r²SCAN+rVV10, PBEsol and the LDA: 7 changes are off by 132%, 122% and 136% of their mean size (mark 50%); the sign is right in 8, 5 and 7 of 10 (mark 80%). That misses. Scored again afterwards, with each polar cell's own permittivity: 7 changes are off by 62%, 72% and 63% of their mean size; the sign is right in 8, 6 and 7 of 10.", "The permittivity in a field has no check against measurements for such oxides.", "Undoped oxides' soft modes at room temperature, in r²SCAN+rVV10, PBEsol and the LDA: 11 values are off by a mean 17%, 27% and 15%, or with signs −14%, −27% and −9% (mark 15%). That misses.", "Undoped oxides' lattice constants at room temperature, in r²SCAN+rVV10, PBEsol and the LDA: 12 values are off by a mean 0.2%, 0.3% and 1.2%, or with signs −0.2%, −0.3% and −1.2% (mark 0.5%). That passes.", "Undoped oxides' optical permittivity, which for the first method is PBEsol's on its structure, in r²SCAN+rVV10, PBEsol and the LDA: 7 values are off by a mean 15%, 16% and 15%, or with signs 15%, 16% and 15% (mark 10%). That misses.", "Undoped oxides' gaps, mostly optical ones, in HSE06, the dielectric-dependent hybrid, r²SCAN+rVV10, PBEsol and the LDA: 18 values are off by a mean 8%, 6%, 29%, 42% and 40%, or with signs −2.6%, 3.0%, −29%, −42% and −40% (mark 10%); 11 changes are off by 38%, 20%, 38%, 48% and 43% of their mean size (mark 50%); the sign is right in 10, 11, 10, 9 and 10 of 11 (mark 80%). That passes.", "A ferroelectric cell's permittivity is that of one frozen domain. So a dopant or strain that makes it more polar can lower it here, and yet raise it at room temperature, by bringing the Curie point nearer. No such permittivity has a check against measurements.", "A finer k-mesh moved a soft mode's force constant by up to 0.1 eV/Å² in rutile, anatase and SrTiO₃, which is about 3% of a permittivity of 100, and 30% of one of 1,000. Equivalent axes can differ by as much. Four cases were repeated whole on finer meshes, which moved their gaps by under 1%.", "In the first 63 repeats in Quantum ESPRESSO, with other potentials, PBEsol's 1/ε differed by a median 3%. Soft crystals differed more: KTaO₃'s permittivity was about 330 here and 2,500 there, and BaO's 109 and 75.", "A doped cell is one arrangement, and not an average over them. So the arrangement, and the cell's shape, can decide the sign of a change, and of a trend with the share.", "The learned potential slightly favours polar forms. Of the first 135 cells that were searched again from another seed, two ended lower, by 1 and 4 meV per formula unit. "], "static_permittivity_along_a_b_c": {"r²SCAN+rVV10": [24.3, 27.3, 28.8], "PBEsol": [25.5, 29.9, 31.5], "LDA": [23.8, 28.1, 30.3]}, "mean_static_permittivity": {"r²SCAN+rVV10": 26.8, "PBEsol": 29.0, "LDA": 27.4}, "optical_permittivity_along_a_b_c": {"PBEsol on the r²SCAN+rVV10 structure": [4.51, 4.5, 4.49], "PBEsol": [4.51, 4.5, 4.48], "LDA": [4.54, 4.52, 4.5]}, "along c (the most polarisable axis in PBEsol)": {"static_permittivity's_numerical_range": {"r²SCAN+rVV10": [27.7, 30.3], "PBEsol": [30.0, 33.5], "LDA": [28.8, 32.4]}, "permittivity_between_fields_of_±1_MV_per_cm": {"r²SCAN+rVV10": 28.7, "PBEsol": 31.5, "LDA": 30.3}, "polarisation_gained_in_each_field_uC_per_cm2": {"r²SCAN+rVV10": [2.48, 2.43], "PBEsol": [2.74, 2.66], "LDA": [2.65, 2.54]}, "energy_stored_in_each_field_J_per_cm3": {"r²SCAN+rVV10": [1.24, 1.2], "PBEsol": [1.38, 1.32], "LDA": [1.34, 1.26]}}, "soft_mode_along_a_b_c_per_cm": {"r²SCAN+rVV10": [225, 130, 248], "PBEsol": [218, 126, 87], "LDA": [223, 131, 91]}, "its_share_of_the_ions'_permittivity": {"r²SCAN+rVV10": [0.16, 0.11, 0.1], "PBEsol": [0.14, 0.15, 0.12], "LDA": [0.11, 0.13, 0.12]}, "the_cell's_lowest_and_highest_optical_vibration_per_cm": {"PBEsol": [64, 816]}, "gap_eV": {"r²SCAN+rVV10": 4.77, "PBEsol": 4.16, "LDA": 4.12, "HSE06": 5.89, "dielectric-dependent hybrid": 6.39}, "dielectric-dependent_hybrid's_share_of_exact_exchange": 0.222, "space_group": {"r²SCAN+rVV10": "Pm, with a polar distortion", "PBEsol": "Pm, with a polar distortion", "LDA": "Pm, with a polar distortion"}, "a_b_c_A": {"r²SCAN+rVV10": [4.084, 4.057, 4.057], "PBEsol": [4.079, 4.052, 4.053], "LDA": [4.049, 4.02, 4.019]}, "angles_deg": {"r²SCAN+rVV10": [90.0, 90.3, 90.0], "PBEsol": [90.0, 90.4, 90.0], "LDA": [90.0, 90.5, 90.0]}, "volume_per_formula_unit_A3": {"r²SCAN+rVV10": 67.22, "PBEsol": 66.99, "LDA": 65.42}, "mean_polar_shift_of_Hf_along_a_b_c_A": {"r²SCAN+rVV10": [0.01, 0.0, -0.007], "PBEsol": [0.01, 0.0, -0.01], "LDA": [0.012, 0.0, -0.01]}, "polarisation_of_the_ions'_shifts_by_formal_charges_uC_per_cm2": {"r²SCAN+rVV10": 2.9, "PBEsol": 3.5, "LDA": 3.7}, "mean_angle_at_the_anions_that_join_octahedra_deg": {"r²SCAN+rVV10": 156.8, "PBEsol": 155.9, "LDA": 155.4}, "what_explains_them_in_r²SCAN+rVV10": {"by_element": {"La": {"mean_bond_A": 2.6, "shortest_bond_A": 2.44, "coordination": 8.5, "largest_shift_A": 0.2, "mean_PBEsol_born_charge_along_a_b_c_e": [3.79, 4.22, 3.94]}, "Sr": {"mean_bond_A": 2.675, "shortest_bond_A": 2.484, "coordination": 8.1, "largest_shift_A": 0.18, "mean_PBEsol_born_charge_along_a_b_c_e": [2.64, 2.44, 2.5]}, "Hf": {"mean_bond_A": 2.075, "shortest_bond_A": 2.03, "coordination": 6.0, "largest_shift_A": 0.06, "mean_PBEsol_born_charge_along_a_b_c_e": [5.62, 5.63, 5.65]}, "O": {"largest_shift_A": 0.53, "mean_PBEsol_born_charge_along_a_b_c_e": [-2.74, -2.74, -2.73]}}, "framework's_bonds": {"ideal": 48, "lost": 0, "new": 0}, "valence_edge": {"over_the_mean_potential_at_the_oxygen_cores_eV": 121.6, "elements'_shares": {"O": 0.95}}, "conduction_edge": {"over_the_mean_potential_at_the_oxygen_cores_eV": 126.37, "elements'_shares": {"Hf": 0.71, "La": 0.17, "O": 0.06, "Sr": 0.06}}}, "changes": {"from": "perovskite SrHfO₃, stress-free", "1000 over the mean static permittivity": {"r²SCAN+rVV10": 0.9, "PBEsol": 1.2, "LDA": 0.5, "methods_agree_on_the_sign": "too close to tell"}, "the permittivity between fields of ±1 MV/cm along the most polarisable axis": {"r²SCAN+rVV10": 0.6, "PBEsol": 0.1, "LDA": 1.1, "methods_agree_on_the_sign": "too close to tell"}, "the gap, in eV": {"r²SCAN+rVV10": -0.01, "PBEsol": -0.02, "LDA": -0.02, "HSE06": 0.03, "dielectric-dependent hybrid": 0.0, "methods_agree_on_the_sign": "too close to tell"}}, "r²SCAN+rVV10_structure": {"cell_A": [[8.168, 0.0, -0.021], [0.0, 8.113, 0.0], [-0.021, 0.0, 8.115]], "fractional_positions": {"La": "0.9833 0.0000 0.9991; 0.0202 0.5000 0.9877", "Sr": "0.9887 0.0000 0.5173; 0.0131 0.5000 0.4842; 0.4901 0.0000 0.0178; 0.5058 0.5000 0.9942; 0.5165 0.5000 0.4862", "Hf": "0.2529 0.2473 0.2547; 0.2546 0.2477 0.7457; 0.2529 0.7527 0.2547; 0.2546 0.7523 0.7457; 0.7494 0.2475 0.2516; 0.7444 0.2488 0.7471; 0.7494 0.7525 0.2516; 0.7444 0.7512 0.7471", "O": "0.2704 0.2955 0.0004; 0.0008 0.2869 0.2053; 0.2150 0.0000 0.1983; 0.1990 0.2251 0.5006; 0.9992 0.2235 0.7940; 0.2649 0.0000 0.8013; 0.2704 0.7045 0.0004; 0.0008 0.7131 0.2053; 0.2726 0.5000 0.2933; 0.1990 0.7749 0.5006; 0.9992 0.7765 0.7940; 0.2012 0.5000 0.7285; 0.7250 0.2035 0.9996; 0.5007 0.2296 0.2629; 0.8119 0.0000 0.2674; 0.7839 0.2899 0.5001; 0.4990 0.2983 0.7310; 0.7486 0.0000 0.7210; 0.7250 0.7965 0.9996; 0.5007 0.7704 0.2629; 0.7247 0.5000 0.2159; 0.7839 0.7101 0.5001; 0.4990 0.7017 0.7310; 0.7844 0.5000 0.8018"}}, "run_times": ["a search with the learned potential PET-MAD (39 atoms): 141 s on 16 vCPUs (Intel Xeon).", "a search with the learned potential PET-MAD (39 atoms): 222 s on 32 vCPUs (Intel Xeon).", "PBEsol relaxation in VASP, 7 runs (39 atoms): 362 to 793 s each on 32 vCPUs (AMD EPYC, Intel Xeon).", "PBEsol forces on displaced atoms in VASP, 8 runs (39 atoms): 1,407 to 2,624 s each on 32 vCPUs (AMD EPYC, Intel Xeon).", "r²SCAN+rVV10 relaxation in VASP (39 atoms): 1,057 s on 32 vCPUs (AMD EPYC).", "PBEsol permittivity and Born charges by perturbation theory in VASP, 2 runs (39 atoms): 1,898 to 4,912 s each on 32 vCPUs (AMD EPYC, Intel Xeon).", "r²SCAN+rVV10 forces on displaced atoms in VASP, 5 runs (39 atoms): 1,121 to 1,504 s each on 32 vCPUs (AMD EPYC).", "r²SCAN+rVV10 relaxation under constant forces in VASP, 2 runs (39 atoms): 989 to 1,145 s each on 32 vCPUs (AMD EPYC).", "r²SCAN+rVV10 levels on a fine mesh in VASP (39 atoms): 833 s on 32 vCPUs (AMD EPYC).", "PBEsol relaxation under constant forces in VASP, 2 runs (39 atoms): 280 to 367 s each on 32 vCPUs (AMD EPYC, Intel Xeon).", "PBEsol levels on a fine mesh in VASP, 2 runs (39 atoms): 744 to 767 s each on 32 vCPUs (AMD EPYC).", "LDA relaxation in VASP (39 atoms): 681 s on 32 vCPUs (AMD EPYC).", "LDA forces on displaced atoms in VASP, 2 runs (39 atoms): 907 to 1,363 s each on 32 vCPUs (AMD EPYC).", "LDA permittivity and Born charges by perturbation theory in VASP (39 atoms): 2,604 s on 32 vCPUs (Intel Xeon).", "LDA relaxation under constant forces in VASP, 2 runs (39 atoms): 248 to 528 s each on 32 vCPUs (Intel Xeon).", "LDA levels on a fine mesh in VASP (39 atoms): 917 s on 32 vCPUs (AMD EPYC).", "HSE06 single point in VASP (39 atoms): 985 s on 32 vCPUs (AMD EPYC).", "dielectric-dependent hybrid single point in VASP (39 atoms): 1,022 s on 32 vCPUs (Intel Xeon)."]}